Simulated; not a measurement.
{"formula": "CoO2", "space_group": "Pnnm", "property": "magnetocrystalline anisotropy and orbital moments", "method": {"name": "r²SCAN with spin–orbit coupling, by second variation with a local stand-in for r²SCAN's exchange–correlation kernel in the spins' response", "program": "dft", "known_error": "On 20 ferromagnetic metals in our tests, given their measured structures and orders, it had the measured easy direction for 15 and the anisotropy constant within a factor of two for 10, but another order can reverse its sign."}, "notes": ["These values belong to the calculated collinear order, which may well not be the real one, and another order would have others.", "The finest k-mesh has 4,000 points, with 66 empty bands and a smearing of 0.1 eV.", "The remaining notes are on the crystal's structure and ground state.", "r²SCAN+U can choose the wrong magnetic order, or give one to a crystal that really has none."], "caution": "The crystal's structure or ground state is in some doubt; see the notes after the results.", "values": {"anisotropy_constant_MJ_per_m3": null}, "structure": {"cell": {"a": 3.951, "b": 4.491, "c": 2.824}, "sites": [["Co", "2a", 0, 0, 0], ["O", "4g", 0.241, 0.3546, 0]], "relaxed_in": "r²SCAN+U (U = 2.3 eV on Co)", "starting_structure": "a calculated one from the Open Quantum Materials Database"}, "ground_state": {"method": "r²SCAN+U", "program": "dft", "energy_above_hull_meV_per_atom": 128, "magnetic_order": "ferromagnetic"}, "notes_on_the_results": {"notes": ["None of the figures below is given as a value, since it is an oxide or a halide that comes out as a metal, which is often false and then spoils the anisotropy.", "Spin–orbit coupling is added to the collinear state by second variation. In r²SCAN the spin moments within atomic spheres are Co 0.43, O 0.26 μB. This calculation leaves out the U, so its moments and gap differ from the ground state's. The net spin moment gives μ₀M = 0.47 T.", "The easiest direction comes out as b. Spins along a cost 0.050 meV per magnetic atom more, and along c, the hardest, 0.097. The barrier between the first two is K = 0.323 MJ/m³, to within about 0.012 from the k-points and their smearing.", "Orbital moments within atomic spheres, in second variation, with the spins along b and then along a, and positive where parallel to the atom's spin: Co 0.025 and 0.001; O 0.003 and 0.002 μB.", "The remaining notes are on the crystal's structure and ground state.", "The crystal's relaxation began in space group P4_2/mnm with 6 atoms in the primitive cell, and didn't keep that symmetry.", "The crystal comes out as a metal with its U, which suits insulators: a U favours moments, and an order of charges or orbitals that would open a gap can be missed."]}, "run_times": {"this_property": ["r²SCAN single point with force-theorem magnetic anisotropy, 2 runs (12 atoms, 500 k-points, spin-polarised): 74 s and 3.0 min (4,000-point k-mesh for the non-self-consistent bands) on 16 vCPUs (Intel Xeon).", "pymatgen, Ewald sums of magnetic dipoles: 1 s on 4 vCPUs (AMD EPYC).", "Together these used 68 vCPU-minutes."]}}